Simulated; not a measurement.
{"formula": "Rb2FeIF6", "space_group": "I4/mmm", "property": "refractive index and optical absorption", "method": {"name": "r²SCAN+U by independent particles, moved to HSE06's gap, without excitons, local fields, phonons or spin–orbit coupling", "program": "dft", "known_error": "We have no test on magnets, and in our tests on 54 other crystals with direct gaps over 1.2 eV, it missed the refractive index measured below the gap by 3% on average."}, "notes": ["In a magnet one shift for all transitions is crude, and those within an ion's own shell, which colour many such crystals, are missing. If p, d or f levels of I form a band edge, spin–orbit coupling mixes them, which can brighten a weak or forbidden transition, though not one that parity forbids.", "Spin–orbit coupling, which is left out, narrows the band gap by an estimated 0.09 eV, and may move the onsets by as much.", "The onsets share the error of HSE06's gap. In our tests on 44 magnetic insulators of 3d metals, HSE06 missed the measured gap, mostly an edge of absorption, by 0.7 eV on average, and was usually too wide.", "The remaining notes are on the crystal's structure and ground state.", "In our tests on five chlorides and bromides, the gap in r²SCAN with a U was up to 1.5 eV too narrow. We have tested no fluoride, whose gap may be several eV too narrow.", "r²SCAN+U can choose the wrong magnetic order, or give one to a crystal that really has none."], "values": {"refractive_index_at_long_wavelengths": 1.57, "electronic_permittivity": 2.48, "refractive_index_at_589_nm": 1.6, "refractive_index_at_589_nm_by_polarisation": {"across c": 1.55, "along c": 1.71}, "birefringence_at_long_wavelengths": 0.14, "birefringence_at_589_nm": 0.161, "abbe_number": 25, "onset_of_direct_absorption_at_1_per_μm_eV": 3.55, "onset_above_band_gap_eV": 0.32, "onset_of_direct_absorption_at_10_per_μm_eV": 5.24, "direct_absorption_at_589_nm_per_μm": 0, "efficiency_of_an_ideal_solar_cell_0.5_μm_thick_by_direct_absorption_percent": 1.2}, "structure": {"cell": {"a": 7.097, "c": 8.258}, "sites": [["Rb", "4d", 0, 0.5, 0.25], ["Fe", "2a", 0, 0, 0], ["I", "2b", 0, 0, 0.5], ["F", "4e", 0, 0, 0.2445], ["F", "8h", 0.1887, 0.1887, 0]], "relaxed_in": "r²SCAN+U (U = 2.5 eV on Fe)", "starting_structure": "a calculated one from the Alexandria database"}, "ground_state": {"method": "r²SCAN+U", "program": "dft", "energy_above_hull_meV_per_atom": 173, "magnetic_order": "antiferromagnetic"}, "notes_on_the_results": {"notes": ["Every transition is moved up by 1.08 eV, which makes the least direct gap 3.27 eV, as in HSE06. The band gap in HSE06 is 3.23 eV, and without phonons nothing is absorbed between the two.", "The transition across r²SCAN+U's least direct gap is forbidden or nearly so: its Kane energy 2|p|²/m is under 0.01 eV. The first transition at that point whose mean Kane energy is 1 eV or more lies 2.24 eV higher.", "The polarisations' onsets lie close together: their spread, from where one reaches 1 per μm to where all do, is 0.02 eV.", "Up to 10 eV, the mean ε₂, smoothed by 0.1 eV, has 7 peaks, of which the lowest in energy and the most prominent are 0.45 at 3.7 eV, 2.9 at 5.7 eV, 2.5 at 6.4 eV and 2.6 at 9.3 eV.", "The mean indices, the absorption, its onsets and the efficiency are from n and k averaged over the three principal polarisations, whose permittivities are the eigenvalues of the complex tensor. The electronic permittivity is the mean of those eigenvalues in the static limit, and so needn't be the mean index squared."]}, "run_times": {"this_property": ["HSE06 single point with band energies (20 atoms, 18 k-points, bands at 6 k-points, spin-polarised): 44 s on 16 vCPUs (Intel Xeon).", "r²SCAN+U single point with independent-particle optics (20 atoms, 108 k-points, 183 bands, k·p interpolation between the k-points, spin-polarised): 2.4 min on 16 vCPUs (Intel Xeon).", "r²SCAN+U single point with independent-particle optics (20 atoms, 108 k-points, 1 k-point for the optics, 43 empty bands, spin-polarised): 20 s on 16 vCPUs (AMD EPYC).", "Together these used 56 vCPU-minutes."]}}